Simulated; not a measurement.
{"formula": "CuCrO2", "space_group": "C2/m", "property": "relaxed structure and formation energy", "method": {"name": "r²SCAN+U (U = 1 eV on Cr)", "program": "dft", "known_error": "On oxides and halides with a U in our tests, it missed measured formation enthalpies by 0.03 eV per atom and volumes by 1% on average. Its competing phases and elements may have used any of our builds. Put on one zero, their energies agreed within 0.13 meV per atom in nine of ten, but about one magnetic run in fifty ended in another state."}, "notes": ["A learned potential took the relaxation's first steps, and DFT finished it. No distortion of lower symmetry was looked for, except any that an order of spins or orbitals brings, so the crystal may be unstable against one.", "The hull is built from a list of measured and predicted phases of these elements, in the same method. Most of those were relaxed by a learned potential and then loosely by DFT, which in a few left the potential's cell as it was.", "The energies of the metals with a U, and of O₂, F₂ and Cl₂, each have a shift that is fitted to measured formation enthalpies.", "The formation energy is relative to fcc Cu, Cr's fitted energy and O₂'s fitted energy.", "r²SCAN binds monovalent Cu in oxides too weakly against divalent Cu and the metal, by about 0.1 eV for each Cu atom in our test against measurement. So it makes Cu₂O unstable against CuO and Cu, though the real one is stable.", "Its gap is called direct or indirect in the zone of the magnetic cell, which is twice as large as the crystal's primitive cell and folds its bands.", "In our tests on oxides, the gap in r²SCAN with a U missed measured ones by 0.5 eV on average, and was about as often too wide as too narrow.", "r²SCAN+U can choose the wrong magnetic order, or give one to a crystal that really has none."], "structure": {"cell": {"a": 5.118, "b": 2.989, "c": 5.939, "beta": 106.38}, "sites": [["Cu", "2a", 0, 0, 0], ["Cr", "2d", 0, 0.5, 0.5], ["O", "4i", 0.1065, 0, 0.3223]], "relaxed_in": "r²SCAN+U (U = 1 eV on Cr)", "before_relaxation": {"source": "a calculated one from the Open Quantum Materials Database", "space_group": "C2/m", "cell": {"a": 5.255, "b": 2.992, "c": 5.917, "beta": 106.04}, "sites": [["Cu", "2a", 0, 0, 0], ["Cr", "2d", 0, 0.5, 0.5], ["O", "4i", 0.112, 0, 0.3222]]}}, "values": {"formation_energy_eV_per_atom": -1.745, "energy_above_hull_meV_per_atom": 0, "band_gap_eV": 2.03, "gap_is_direct": false, "least_direct_gap_eV": 2.25, "density_g_per_cm3": 5.62, "volume_Å3_per_atom": 10.9, "magnetic_order": "antiferromagnetic", "kind_of_order_is_decided_in_this_method": true, "net_moment_μB_per_formula_unit": 0.0, "dimensions_of_bonding": 3, "is_polar": false, "nearest_neighbours_Å": {"Cu–O": 1.84, "Cr–O": 1.99}, "neighbours": {"Cu": "2 O at 1.84 Å (180° apart)", "Cr": "6 O at 1.99 Å [CrO₆ octahedron, angles 83 to 97°]", "O": "1 Cu at 1.84 Å and 3 Cr at 1.99 Å"}, "shortest_distances_of_other_pairs_Å": {"Cu–Cu": 2.96, "Cr–Cr": 2.96, "Cu–Cr": 3.32}, "lowest_mixture_of_other_formulas": [{"formula": "Cr2O3", "space_group": "R-3c", "share_of_atoms": 0.625, "formation_energy_eV_per_atom": -2.375, "structure_is_from": "the Materials Project"}, {"formula": "CuO", "space_group": "C2/c", "share_of_atoms": 0.25, "formation_energy_eV_per_atom": -0.845, "structure_is_from": "the Materials Project"}, {"formula": "Cu", "share_of_atoms": 0.125}], "energy_above_that_mixture_meV_per_atom": -50}, "measured": ["Measured at an unlisted temperature, in space group R-3m: a = 2.973 Å and c = 17.100 Å (Zeitschrift für Kristallographie 211, 482, 1996; COD 8104066). The relaxed volume is 0.1% smaller. The relaxed crystal is less symmetric than the measured one: its cell's shape differs by strains of up to 0.7%.", "The measured enthalpy of formation is −1.738 eV per atom, at 298 K, by third-law analysis of emf data, taken here to be of the form with space group R-3m (assessed by Schorne-Pinto et al., Thermochimica Acta, 2019).", "The measured least direct gap is 3.24 eV, from a Tauc plot that assumes a direct gap, at room temperature, by diffuse reflectance, on a polycrystal (Majee et al., Journal of Applied Physics, 2017).", "The measured optical gap is 3.1 eV, a direct gap, at an unstated temperature, from a Tauc plot, on a film, taken here to be of the form with space group R-3m (Creissen et al., Chemical Science, 2017).", "The measured magnetic order of its Cr atoms is antiferromagnetic, in a proper screw, k = (0.3298, 0.3298, 0), at 5 K, by neutron diffraction, on a single crystal (Frontzek et al., arXiv:1109.1747, 2011).", "The measured ordered moment of its Cr atoms is 2.8 ± 0.2 μB, the largest moment of an elliptical helix, at 5 K, by neutron diffraction, on a single crystal (Frontzek et al., arXiv:1109.1747, 2011).", "The measured Néel temperature of its Cr atoms is 24.2 K, with order between the layers only below 23.6 K, from the magnetic susceptibility, on a single crystal (Frontzek et al., arXiv:1109.1747, 2011).", "The measured Weiss temperature is −211 K (quoted by Baenitz et al., arXiv:2109.02582, 2021).", "The measured bulk modulus is 156.7 GPa, fitted to 23 GPa, beyond the medium's hydrostatic limit, by x-ray diffraction under pressure, on a powder (Garg et al., arXiv:1409.3333, 2014).", "The measured heat capacity is 19.13 J/(K·mol of atoms), at 298 K, by differential scanning calorimetry (Schorne-Pinto et al., Thermochimica Acta, 2019).", "The measured spontaneous polarisation is 0.011 ± 0.0015 μC/cm², in the basal plane, arising with the antiferromagnetic order, at 4.2 K, by electron spin resonance, on a single crystal (Gotovko et al., arXiv:1803.02608, 2018).", "A measured enthalpy of formation is usually for about 298 K, and from the elements in their standard states. It includes zero-point motion and the heat that the compound and its elements take up from 0 K, which a calculated formation energy leaves out.", "A real order can be non-collinear, or repeat over a longer distance than any of the few arrangements that are calculated.", "An ordered moment that is measured by neutrons includes the orbital part, and in an antiferromagnet is lowered by zero-point fluctuations of the spins, while a calculated one is the spin within a sphere.", "Measured on CuCrO2 (R-3m): band gap 3.2 eV.", "Measured on CuCrO2 (delafossite 3R, R-3m): formation enthalpy -670.8 kJ/mol, or -1.738 eV/atom (powder, 298 K, third-law analysis of literature emf data with measured heat capacity).", "Measured on CuCrO2 (delafossite 3R, R-3m): formation enthalpy -670.8 kJ/mol (powder, 298 K, third-law analysis of literature emf data with measured heat capacity).", "Measured on CrCuO2 (R-3m): volume 10.91 Å³/atom (diffraction)."], "notes_on_the_results": {"notes": ["The crystal's structure is within 0.1 Å of space group R-3m.", "Through its 6 O, Cr shares edges with 6 Cr. That count leaves out Cu.", "Another structure of this formula, a measured one (COD 8104065) in space group P6_3/mmc, is level with the crystal, and has nearly the same volume.", "Occupations of the d shells' natural orbitals, out of 1 for each spin, with U = 1 eV on Cr: Cr, majority 0.98 × 3, 0.32, 0.31 and minority 0.24 × 2, 0.09 × 2, 0.08."]}, "run_times": {"relaxation_and_ground_state": ["The learned potential PET-OMat, first guess at the structure, which DFT may not use (4 atoms): 10 s on 4 vCPUs (AMD EPYC).", "r²SCAN+U single point, 15 runs: from 5 s (4 atoms, 200 k-points, light settings) to 17 s (16 atoms, 60 k-points, spin-polarised, light settings) on 4 vCPUs (AMD EPYC), summing to 2.6 min.", "r²SCAN+U single point, 3 runs (spin-polarised): from 6 s (16 atoms, 60 k-points, light settings) to 18 s (16 atoms, 320 k-points) on 16 vCPUs (AMD EPYC), summing to 34 s.", "r²SCAN+U relaxation (4 atoms, 200 k-points, spin-polarised, 7 steps): 15 s on 4 vCPUs (AMD EPYC).", "r²SCAN+U relaxation, 4 runs (spin-polarised): from 8 s (8 atoms, 100 k-points, 7 steps) to 14 s (4 atoms, 1,280 k-points, 4 steps) on 16 vCPUs (AMD EPYC), summing to 47 s.", "r²SCAN+U single point with band energies, 3 runs (8 atoms, 640 k-points, spin-polarised): from 8 s (bands at 11 k-points) to 12 s (bands at 209 k-points) on 16 vCPUs (AMD EPYC), summing to 29 s.", "Together these used 42 vCPU-minutes."]}}